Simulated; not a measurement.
{"material": "amorphous Si₈₈Al₁₂ oxide", "nominal_atomic_percent": {"Al": 4.08, "O": 65.99, "Si": 29.93}, "how_its_cells_were_made": "The learned potential PET-MAD-S 1.6 cooled 6 melts of about 100 atoms (starting temperature 4200 to 4500 K) at 92 to 99 K/ps, with its pressure corrected to DFT's, to 45% of their starting temperature, and then to 300 K in a few ps. VASP, in r²SCAN+rVV10 without spin, then relaxed each glass's atoms and volume at 0 K. Springs kept the hot anions from pairing. So fast a quench leaves more disorder than a real glass has, and the composition may really crystallise or unmix.", "cells": 6, "density": {"method": "The volume that VASP's r²SCAN+rVV10 gave after the learned potential's quench.", "known_error": "It was 4% from the measured density (root mean square) in 45 oxide glasses and dense films.", "caution": "Some of these results are doubtful; see the notes after them.", "g_per_cm3": 2.31, "notes_on_the_results": {"caution": ["In cells 1 and 5, 8 to 8.6% of the volume lies over 2.2 Å from any atom, where another cell of this glass has 2%. Such holes can put the density, the conductivity and the dielectric constants far under a dense film's."]}}, "thermal_conductivity": {"method": "Calculated by the harmonic theory of Allen and Feldman, in r²SCAN+rVV10 without spin, by our plane-wave PAW DFT code. That relaxed each cell's atoms again at its volume, to 0.003 eV/Å, and found its force constants by perturbation theory, at 500 eV and Γ. They were interpolated to 4×4×4 wavevectors, with the long-ranged forces of the Born charges. A mode's diffusivity sums its couplings to the others by the heat flux, and we gave that sum's delta function a Gaussian's standard deviation of 1.5 meV, which is four spacings of the lower half of the modes. The modes have Bose–Einstein statistics, and the structure is frozen at every temperature. Anharmonicity, the long free paths of sound waves, any electrons' heat and a film's interfaces are left out.", "known_error": "It usually reads low, and it failed its check on films. For about 55 bulk oxide glasses at room temperature, it gave a median 0.8 of the measured value, and 0.65 to 1.1 for eight in ten. About a quarter of those were measured as diffusivities, which we multiplied by our own heat capacities. For 19 oxide and nitride films the median was 0.8 too, but that range was 0.5 to 1.6, and it predicted the changes between one laboratory's films no better than assuming none. In–Zn and In–Ga–Zn oxides read 0.45 to 0.75, and no oxide of Hf or Zr could be checked. Other temperatures are nearly unchecked, and the cold values can be much lower still, as Si₃N₄'s was at 100 K.", "numerical_tests": "In tests on three to fourteen oxide cells each, other k-points, a higher cutoff or HSE06 moved the value at 300 K by under 2%. Twice the atoms moved Al₂O₃'s by 2%, and SiO₂'s by −1 ± 8%. VASP's force constants, with our own sum, agreed within 3% in two cells.", "at_300_k_w_per_m_k": 0.939, "its_standard_error_over_the_cells": 0.03, "by_cell_at_300_k_w_per_m_k": {"1": 0.891, "2": 0.924, "3": 0.975, "4": 0.904, "5": 0.874, "6": 1.07}, "thermal_diffusivity_at_300_k_mm2_per_s": 0.551, "by_temperature_w_per_m_k": {"100 K": 0.458, "150 K": 0.644, "200 K": 0.773, "250 K": 0.868, "300 K": 0.939, "400 K": 1.04, "500 K": 1.1, "600 K": 1.14}}, "minimum_thermal_conductivity": {"method": "Cahill and Pohl's formula, for comparison, with the speeds of sound from Voigt's averages of VASP's r²SCAN+rVV10 elastic constants. For those a learned potential proposed how the ions follow a strain.", "known_error": "For about 75 oxides and nitrides, the value at 300 K was a median 1.0 times the measured one, and 0.7 to 1.6 for eight in ten. Such cells' Young's moduli average about a fifth under the measured ones, so the speeds are probably a tenth low.", "longitudinal_and_transverse_speeds_km_per_s": [5.93, 3.63], "at_300_k_w_per_m_k": 1.1, "at_high_temperature_w_per_m_k": 1.2}, "thermodynamics": {"method": "Our harmonic sums over the same r²SCAN+rVV10 modes of our DFT code, at constant volume.", "known_error": "They weren't checked against measurements. They leave out anharmonicity, expansion, the glass transition and the configurational entropy.", "heat_capacity_j_per_g_k": {"100 K": 0.259, "150 K": 0.411, "200 K": 0.54, "250 K": 0.648, "300 K": 0.739, "400 K": 0.878, "500 K": 0.974, "600 K": 1.04}, "vibrational_entropy_at_300_k_j_per_k_and_mole_of_atoms": 13.9, "zero_point_energy_mev_per_atom": 104.0}, "vibrations": {"method": "Our sums over the same harmonic r²SCAN+rVV10 modes and Allen–Feldman diffusivities of our DFT code, with the cells pooled. A participation ratio is 1 where all atoms share a mode's energy equally.", "known_error": "They weren't checked against measurements. In four cells of various glasses, VASP's wavenumbers agreed within about 5 cm⁻¹ (root mean square). So small a cell describes the lowest band poorly, and overstates a localised mode's participation ratio.", "columns": ["per cent of the modes", "their mean diffusivity in mm²/s", "per cent of the conductivity at 300 K", "their mean participation ratio at Γ", "per cent of the infrared intensity at Γ, by the Born charges of every cell"], "by_wavenumber_per_cm": {"0 to 100": [5.6, 0.979, 16.5, 0.5, 0.0], "100 to 200": [11.5, 0.833, 27.9, 0.51, 0.3], "200 to 300": [12.0, 0.632, 20.6, 0.49, 1.2], "300 to 400": [13.5, 0.477, 15.6, 0.49, 4.1], "400 to 500": [11.8, 0.334, 8.4, 0.45, 11.1], "500 to 600": [5.4, 0.289, 2.8, 0.39, 2.8], "600 to 700": [5.1, 0.389, 2.9, 0.38, 3.3], "700 to 800": [6.8, 0.322, 2.5, 0.3, 4.7], "800 to 900": [7.1, 0.177, 1.2, 0.24, 6.5], "900 to 1000": [2.7, 0.044, 0.1, 0.07, 9.4], "1000 to 1100": [8.8, 0.166, 0.7, 0.2, 40.8], "1100 to 1200": [7.2, 0.276, 0.8, 0.22, 12.0], "1200 to 1300": [2.6, 0.229, 0.2, 0.1, 3.8]}}, "dielectric_response": {"method": "Perturbation theory in r²SCAN+rVV10 by our DFT code, on a shifted 2×2×2 mesh, with the ions' part from the harmonic modes at Γ. One soft mode can dominate that part in a cell, so these are medians over every cell.", "known_error": "These weren't themselves checked against measurements. In 356 oxide cells both constants were a median 2% above those of a method in VASP, whose static constant erred by about 25% against measured oxides. That one was 1.6 to 1.8 times too high for five of nine films with much La or Zr, and only 0.4 to 0.6 of the four highest measured constants, those of Nb₂O₅, SrTa₂O₆, LaLuO₃ and a bismuth borate.", "electronic_dielectric_constant": 2.19, "static_dielectric_constant": 4.0, "mean_born_charges_e": {"Al": 2.58, "O": -1.61, "Si": 3.2}}, "run_times": ["r²SCAN+rVV10 relaxation, perturbation theory with a field and Allen–Feldman sums in our DFT code, 6 runs (100 atoms): 365 to 499 s each on 16 vCPUs (AMD EPYC)."]}